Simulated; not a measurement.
{"formula": "CrO3", "space_group": "Ama2", "property": "electric field gradients and quadrupole couplings", "method": {"name": "r²SCAN+rVV10", "program": "dft", "known_error": "In our tests on 74 crystals, 83 quadrupole couplings of various elements lay typically 10% from the measured ones, and within 25% four times in five, though small ones can be far off."}, "notes": ["The gradients are for atoms at rest. Vzz is the tensor's principal value of largest size. A coupling is the size of eQVzz/h, for the isotope's tabulated quadrupole moment Q (Stone, IAEA, INDC(NDS)-0833, 2021). A site's number counts its element's sites in the structure's order.", "The remaining notes are on the crystal's structure and ground state.", "The gap in r²SCAN+rVV10 is typically 20 to 30% too narrow, by our tests."], "structure": {"cell": {"a": 5.684, "b": 8.253, "c": 4.683}, "sites": [["Cr", "4b", 0.25, 0.1033, 0], ["O", "4a", 0, 0, 0.1158], ["O", "4b", 0.25, 0.1192, 0.6679], ["O", "4b", 0.25, 0.2778, 0.1313]], "relaxed_in": "r²SCAN+rVV10", "starting_structure": "a calculated one from the Materials Project"}, "values": {"sites": {"Cr": {"Vzz_1e21_V_per_m2": -3.1, "asymmetry": 0.02, "isotope": "53Cr", "quadrupole_coupling_size_MHz": 11.2, "highest_NQR_line_MHz": 5.62}, "O1": {"Vzz_1e21_V_per_m2": 5.82, "asymmetry": 0.24, "Vzz_axis": "at 20° to its shortest bond (to Cr)", "isotope": "17O", "quadrupole_coupling_size_MHz": 3.6, "highest_NQR_line_MHz": 1.07}, "O2": {"Vzz_1e21_V_per_m2": -6.14, "asymmetry": 0.61, "Vzz_axis": "at 73° to its shortest bond (to Cr)", "isotope": "17O", "quadrupole_coupling_size_MHz": 3.8, "highest_NQR_line_MHz": 1.07}, "O3": {"Vzz_1e21_V_per_m2": -5.88, "asymmetry": 0.26, "Vzz_axis": "at 72° to its shortest bond (to Cr)", "isotope": "17O", "quadrupole_coupling_size_MHz": 3.64, "highest_NQR_line_MHz": 1.08}}}, "ground_state": {"method": "r²SCAN+rVV10", "program": "dft", "energy_above_hull_meV_per_atom": 43, "magnetic_order": "none"}, "notes_on_the_results": {"notes": ["By Löwdin's projections, O1's p orbital along the axis of Vzz holds 1.50 electrons, and the two across it 1.64 each on average; O2's p orbital along the axis of Vzz holds 1.59 electrons, and the two across it 1.43 each on average; O3's p orbital along the axis of Vzz holds 1.59 electrons, and the two across it 1.44 each on average. These counts move charge from anions to cations, so they compare only between sites with like neighbours, and to about 0.03 electron. In our tests an imbalance of under 0.2 electron followed the gradient poorly."]}, "run_times": {"this_property": ["r²SCAN+rVV10 single point with electric field gradients (8 atoms, 384 k-points): 11 s on 4 vCPUs (AMD EPYC).", "r²SCAN+rVV10 single point (8 atoms, 384 k-points): 11 s on 4 vCPUs (AMD EPYC).", "Together these used 88 vCPU-seconds."]}}